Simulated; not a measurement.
{"formula": "Ti4AgIn3", "space_group": "I4/mmm", "property": "magnetic ground state among collinear orders", "method": {"name": "r²SCAN", "program": "dft", "known_error": "On metals with no moment on V to Ni or in an f shell in our tests, it told rightly whether a magnet has a net moment or is an antiferromagnet in 4 of 7, gave moments to 7 of 18 that have no magnetic order, and made weak magnets' moments several times too large. Its competing phases and elements may have used any of our builds. Put on one zero, their energies agreed within 0.13 meV per atom in nine of ten, but about one magnetic run in fifty ended in another state."}, "notes": ["The moments are spins alone, and a site's is that within a sphere whose radius is about 0.4 of its atom's shortest bond.", "r²SCAN can give a metal moments that are too large, or that the real one lacks, and can choose the wrong order."], "caution": "Some of these results are doubtful; see the notes after them.", "values": {"magnetic_order": "antiferromagnetic", "kind_of_order_is_decided_in_this_method": true, "net_moment_μB_per_formula_unit": 0.0, "site_moments_μB": {"Ti": [1.05, -1.05]}, "list_of_orders": [{"order": "the ground state's order (spins opposed in none of the Ti–Ti pairs at 2.94 Å, all at 4.26 Å and all at 4.40 Å)", "energy_meV_per_magnetic_atom": -26}, {"order": "spins opposed in none of the Ti–Ti pairs at 2.94 Å, none at 4.26 Å and all at 4.40 Å", "energy_meV_per_magnetic_atom": -14.3}, {"order": "spins opposed in none of the Ti–Ti pairs at 2.94 Å, all at 4.26 Å and none at 4.40 Å", "energy_meV_per_magnetic_atom": -6.9}, {"order": "parallel spins", "energy_meV_per_magnetic_atom": 0}, {"order": "spins opposed in all of the Ti–Ti pairs at 2.94 Å, none at 4.26 Å and all at 4.40 Å (0.7 μB on Ti)", "energy_meV_per_magnetic_atom": 65}]}, "structure": {"cell": {"a": 4.162, "c": 17.341}, "sites": [["Ti", "8g", 0, 0.5, 0.1224], ["Ag", "2a", 0, 0, 0], ["In", "2b", 0, 0, 0.5], ["In", "4e", 0, 0, 0.2498]], "relaxed_in": "r²SCAN", "starting_structure": "a calculated one from the Alexandria database"}, "ground_state": {"method": "r²SCAN", "program": "dft", "energy_above_hull_meV_per_atom": 0}, "notes_on_the_results": {"notes": ["By their coarse meshes of k-points, the list's energies can be several meV off.", "Spins are parallel out to 4.16 Å, and opposed in all of the Ti–Ti pairs at 4.24 Å and in all at 4.43 Å. The spins form alternating (001) layers, 4.2 to 4.4 Å apart.", "This is the lowest state found from 14 collinear starts. The list's distances and energies, per Ti, are from rougher runs with fewer k-points, on the structure relaxed from parallel spins. With the two compared states relaxed and with the full k-points, this state lies 26 meV per Ti below parallel spins. The list leaves out further states, from +25 up."]}}